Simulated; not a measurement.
{"property": "core-level binding energies and their shifts (XPS)", "surface": "Ru(0001), with a quarter layer of O in hcp hollows (2×2)", "species": "SiMe3(OMe) (methoxytrimethylsilane), adsorbed whole. Its H is near enough to the surface's Ru for a long or partial bond.", "structure_from": "r²SCAN+rVV10 in our DFT code relaxed it, after a search with a learned potential. It's the lowest structure found in which the adsorbate stays whole, and its reactions, which may lead lower, weren't searched for. In that functional it lies at -0.97 eV from the clean slab and the free adsorbate.", "series": ["Core levels after adsorption of trimethylsilyl compounds, Me3SiX, on Ru(0001), with a quarter layer of O in hcp hollows (2×2), changing the group X", "Core levels after adsorption of SiMe3(OMe) on metals with adsorbed O, changing the metal, with its usual cover of O", "Core levels after adsorption of SiMe3(OMe) on the metals, nitrides and oxides that meet in selective deposition, changing the surface", "Core levels after adsorption of SiMe3(OMe) on Ru(0001), changing how the surface is ended"], "slab": "The slab was cut from the bulk crystal, with 4 atomic layers. The lowest 2 are held at the bulk's places. Here its cell has 64 Ru, 5 O, Si, 4 C and 12 H in all, on 1.01 nm², which makes 0.99 of the added species per nm².", "definition": "A binding energy is the energy that takes one electron out of that atom's core shell, with the other electrons relaxed and the nuclei held, as in the main line of an X-ray photoelectron spectrum (XPS). It counts from the Fermi level. For a shift from a gas, the clean face's work function is added. A shift is this line less the other, so that a positive one is a higher binding energy. Its initial-state part is the change in the depth of the shell's Kohn–Sham level without a hole, and its final-state part is the rest, which is negative where the hole is better screened. Satellites, multiplets and vibrations are left out.", "method": "Plane-wave PAW DFT in VASP 6.6.1, in r²SCAN, RPBE and PBEsol, all on that one structure, with a cutoff of 450 eV, real-space projectors, Gaussian smearing of 0.15 eV, a shifted 3×3 mesh, and the Coulomb kernel cut off across the vacuum. The PAW files are Ru, O, Si_GW, C and H. Each energy is the difference of two self-consistent total energies, with and without the hole (ΔSCF). The hole is spherical and has no spin, and the rest of the core is frozen. The runs have no spin. The electron goes to the Fermi level. Our own classical correction, for a charge and its mirror image with the calculated dipole, takes out the repulsion of the hole's periodic images. Charges are Bader's, from critic2, and count the hole's own. They're only a rough guide to a shift, since a hole makes its atom's basin swell, and the border between two atoms of one element moves easily. So a species' gain of Bader electrons overstates what the hole draws from the slab, most of all where its atom is bonded to the surface. A bond here is a distance within about 0.4 Å of the sum of two covalent radii.", "scale": "The calculation gives only differences, so each functional is made to match one measured line of each element, which no shift depends on: Si 2p3/2 at 107.1 eV in SiH4 gas (our estimate from the 107.3 eV that Ozaki et al., 2016 give for Si 2p, which we take for the doublet's centre); O 1s at 539.9 eV in H2O gas (as given by Ozaki et al., 2016); C 1s at 290.84 eV in CH4 gas (as given by Wang and Chong, 2025); Ru 3d5/2 at 280 eV from the Fermi level in ruthenium (as given by the X-Ray Data Booklet).", "known_errors": "Our lab check was on faces of metals, clean and with atoms or small molecules. r²SCAN missed 19 measured shifts of the substrate's own top atoms by 0.07 eV on average, or 20% of their mean size (RPBE by 0.06 eV and PBEsol by 0.06 eV), and by 0.1 at most, and had the right sign in 15 of the 15 of 0.2 eV or more. It missed 34 binding energies by 0.20 eV on average, or 0.05% (RPBE by 0.26 eV and PBEsol by 0.27 eV), and by 0.7 at most. In a change of those from one species or surface to another it missed by 0.29 eV, or 23% of the changes' mean size. That met our own marks. It had no case like this one, with such a species on this sort of substrate, so these values' errors may be larger. On the molecules by which we chose the PAW files, r²SCAN's shifts differed on average from those of all-electron PySCF, whose whole core relaxes, by 0.18 eV for Si (7%; 6 molecules; 0.11 eV in the final-state part alone), 0.03 eV for O (2%; 8 molecules; 0.05 eV in the final-state part alone), 0.05 eV for C (1%; 10 molecules; 0.03 eV in the final-state part alone) and 0.34 eV for Ru (5%; 3 molecules; 0.07 eV in the final-state part alone). In tests on Al, Cu or Ru, a line moved by 0.02 eV on average and 0.07 at most with the holes twice as far apart, at the same coverage (6 holes, in PBEsol); by 0.01 eV on average and 0.02 at most with a finer k-mesh (6 holes, in PBEsol); by 0.04 eV on average and 0.14 at most with a cutoff of 600 eV and exact projectors (6 holes, in r²SCAN). At the top of a tall species the holes' distance moved one by 0.11 eV. No thicker slab of a metal was tested. No shift of a surface species from a free molecule was checked against measurements, and such a one also has the error of the face's vacuum level. The lines are for this coverage, and include the field of the species in the other cells. In three PBEsol tests outside metals, a quarter of the coverage moved a line by 0.14 to 0.37 eV, or 14 to 27% of the species' change to the vacuum level. A line also depends on its structure: bonds 0.02 Å shorter moved one molecule's Hf 4f by 0.22 eV.", "substrate": {"about": "Its own lines are of a hole in a supercell of 96 atoms of the bulk crystal, at the slab's calculated lattice. The scales' crystals have lattices of their own, so even a pure metal's line can differ a little from the one that sets its scale.", "binding_energy_eV": {"Ru 3d5/2": {"r²SCAN": 279.99, "RPBE": 280.0, "PBEsol": 279.99}}, "clean_face's_work_function_eV": {"r²SCAN": 5.21, "RPBE": 5.02, "PBEsol": 5.3}, "work_function_with_the_species_in_r²SCAN_eV": 4.07}, "lines": [{"line": "Si 2p3/2", "atom": "Si1", "which_is": "Si in SiMe3(OMe) (which has no bond to the surface), bonded to O and 3 C", "atoms_like_it_with_itself": 1, "bond_lengths_ang": {"O": [1.68], "C": [1.86, 1.86, 1.86]}, "height_over_the_clean_face's_outermost_heavy_atom_ang": 2.5, "doubt": "With a hole in every cell the work function is under 2 eV, so the species probably draws too many electrons. In one such test, putting the holes twice as far apart cut those by 30%, and the line by 0.11 eV.", "binding_energy_eV": {"r²SCAN": 100.99, "RPBE": 100.98, "PBEsol": 100.88}, "shifts": [{"from": "free SiMe3(OMe)'s Si bonded to O and 3 C", "eV": {"r²SCAN": -0.11, "RPBE": -0.22, "PBEsol": -0.12}, "initial-state_part_in_r²SCAN_eV": 1.55, "final-state_part_in_r²SCAN_eV": -1.66}], "in_r²SCAN": {"bader_charge_without_and_with_the_hole_e": [2.88, 2.17], "species'_gain_of_bader_electrons_with_the_hole": 0.32, "correction_for_the_hole's_images_already_included_eV": -0.21}}, {"line": "O 1s", "atom": "O2", "which_is": "O in SiMe3(OMe) (which has no bond to the surface), bonded to C and Si", "atoms_like_it_with_itself": 1, "bond_lengths_ang": {"C": [1.43], "Si": [1.68]}, "height_over_the_clean_face's_outermost_heavy_atom_ang": 1.5, "binding_energy_eV": {"r²SCAN": 531.96, "RPBE": 531.94, "PBEsol": 531.98}, "shifts": [{"from": "free SiMe3(OMe)'s O bonded to C and Si", "eV": {"r²SCAN": -0.41, "RPBE": -0.53, "PBEsol": -0.4}, "initial-state_part_in_r²SCAN_eV": 1.88, "final-state_part_in_r²SCAN_eV": -2.29}], "in_r²SCAN": {"bader_charge_without_and_with_the_hole_e": [-1.36, -0.81], "species'_gain_of_bader_electrons_with_the_hole": 0.28, "correction_for_the_hole's_images_already_included_eV": -0.11}}, {"line": "C 1s", "atom": "C3", "which_is": "C in SiMe3(OMe) (which has no bond to the surface), bonded to 3 H and Si", "atoms_like_it_with_itself": 2, "bond_lengths_ang": {"H": [1.09, 1.09, 1.09], "Si": [1.86]}, "height_over_the_clean_face's_outermost_heavy_atom_ang": 3.2, "doubt": "With a hole in every cell the work function is under 2 eV, so the species probably draws too many electrons. In one such test, putting the holes twice as far apart cut those by 30%, and the line by 0.11 eV.", "binding_energy_eV": {"r²SCAN": 284.5, "RPBE": 284.62, "PBEsol": 284.47}, "shifts": [{"from": "free SiMe3(OMe)'s C bonded to 3 H and Si", "eV": {"r²SCAN": -0.08, "RPBE": -0.13, "PBEsol": -0.08}, "initial-state_part_in_r²SCAN_eV": 1.21, "final-state_part_in_r²SCAN_eV": -1.29}], "in_r²SCAN": {"bader_charge_without_and_with_the_hole_e": [-0.81, -1.38], "species'_gain_of_bader_electrons_with_the_hole": 0.3, "range_of_the_like_atoms'_initial-state_shifts_from_this_one_eV": [0.0, 0.08], "correction_for_the_hole's_images_already_included_eV": -0.3}}, {"line": "C 1s", "atom": "C4", "which_is": "C in SiMe3(OMe) (which has no bond to the surface), bonded to 3 H and Si", "atoms_like_it_with_itself": 1, "bond_lengths_ang": {"H": [1.09, 1.09, 1.12], "Si": [1.86]}, "height_over_the_clean_face's_outermost_heavy_atom_ang": 1.5, "binding_energy_eV": {"r²SCAN": 283.82, "RPBE": 283.85, "PBEsol": 283.8}, "shifts": [{"from": "free SiMe3(OMe)'s C bonded to 3 H and Si", "eV": {"r²SCAN": -0.8, "RPBE": -0.93, "PBEsol": -0.78}, "initial-state_part_in_r²SCAN_eV": 1.7, "final-state_part_in_r²SCAN_eV": -2.5}], "in_r²SCAN": {"bader_charge_without_and_with_the_hole_e": [-0.73, -1.46], "species'_gain_of_bader_electrons_with_the_hole": 0.34, "correction_for_the_hole's_images_already_included_eV": -0.07}}, {"line": "C 1s", "atom": "C5", "which_is": "C in SiMe3(OMe) (which has no bond to the surface), bonded to 3 H and O", "atoms_like_it_with_itself": 1, "bond_lengths_ang": {"H": [1.09, 1.1, 1.1], "O": [1.43]}, "height_over_the_clean_face's_outermost_heavy_atom_ang": 1.9, "binding_energy_eV": {"r²SCAN": 286.14, "RPBE": 286.08, "PBEsol": 285.95}, "shifts": [{"from": "free SiMe3(OMe)'s C bonded to 3 H and O", "eV": {"r²SCAN": -0.79, "RPBE": -0.92, "PBEsol": -0.82}, "initial-state_part_in_r²SCAN_eV": 1.34, "final-state_part_in_r²SCAN_eV": -2.13}], "in_r²SCAN": {"bader_charge_without_and_with_the_hole_e": [0.43, -0.62], "species'_gain_of_bader_electrons_with_the_hole": 0.3, "correction_for_the_hole's_images_already_included_eV": -0.1}}], "agreement_of_the_functionals": {"shifts_whose_sign_they_agree_on": 4, "shifts_whose_sign_they_disagree_on": 0, "other_shifts_within_0.1_eV_of_zero_in_one_or_more": 1, "their_mean_span": "0.11 eV, or 26% of the shifts' mean size"}, "clean_face's_top_atoms'_binding_energies_in_r²SCAN_eV": ["O bonded to 3 Ru, 0.0 Å deep: 530.12"], "structure": {"about": "In Å, with z along the outward normal. The atoms with lines are numbered, and the rest of the species and the slab's nearest atoms follow.", "cell_ang": [[10.788, 0.0, 0.0], [-5.394, 9.343, 0.0], [0.0, 0.0, 23.0]], "atoms": ["Si1 0.00 0.00 0.00", "O2 1.21 0.48 -1.06", "C3 0.38 -1.68 0.71", "C4 -1.56 -0.04 -1.01", "C5 2.57 0.33 -0.62", "C -0.15 1.30 1.33", "H -0.95 1.05 2.02", "H -0.37 2.27 0.88", "H 0.77 1.39 1.91", "H -2.45 -0.34 -0.45", "H -1.76 0.95 -1.44", "H -1.44 -0.85 -1.78", "H -0.44 -2.01 1.35", "H 1.29 -1.68 1.31", "H 0.50 -2.41 -0.09", "H 2.65 0.46 0.46", "H 3.18 1.10 -1.10", "H 2.94 -0.67 -0.88", "Ru -1.67 -0.14 -3.72", "O -1.65 2.97 -2.53", "O 3.74 2.97 -2.52", "Ru 1.05 -0.04 -3.60", "O 1.04 -1.78 -2.56", "Ru -0.39 -2.55 -3.69", "Ru 7.70 2.17 -3.67", "Ru 2.32 2.18 -3.69", "Ru -2.93 -2.53 -3.67", "Ru 3.74 -0.14 -3.76", "Ru -0.22 2.18 -3.69", "O -4.34 -1.69 -2.53", "Ru 2.48 -2.54 -3.68", "Ru 5.17 2.15 -3.67", "Ru 6.42 -0.05 -3.67"]}, "run_times": ["the ground state of a slab in VASP, in PBEsol and then RPBE and then r²SCAN (86 atoms): 2,177 s on 16 vCPUs (AMD EPYC).", "a core hole of a slab in VASP, in PBEsol and then RPBE and then r²SCAN, 5 runs (86 atoms): 1,777 to 2,422 s each on 16 vCPUs (AMD EPYC, Intel Xeon)."]}